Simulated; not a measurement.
{"formula": "BPO4", "space_group": "P3_121", "property": "Raman spectrum", "method": {"name": "harmonic modes at Γ, from force constants, Born charges and Raman tensors by perturbation theory in r²SCAN, with Placzek's formula for a powder's areas at 532 nm and 300 K, off resonance", "program": "The DFT code, with our own scripts for the modes, their symmetries and their areas", "known_error": "In our tests on 40 insulators, half of 110 measured Raman lines were met within 1.4%, and nine in ten within 7%; the line of largest area was the one that is measured strongest in 8 of 10 crystals (whose spectra we took from memory), and no efficiency was set against a measured one."}, "notes": ["Strongest means of largest area. Widths aren't calculated, and a narrow line may stand taller.", "Only a few kinds of bond are examined in naming a mode's motion, so it may also stretch others.", "Stability away from Γ wasn't calculated.", "The remaining notes are on the crystal's structure and ground state.", "A real form can lie above another if it is made at high pressure or temperature. DFT can also misrank two forms, as r²SCAN puts rutile above anatase, and hcp Co above bcc.", "The gap in r²SCAN is typically 20 to 30% too narrow, by our tests."], "caution": "Some of these results are doubtful; see the notes after them.", "structure": {"cell": {"a": 4.477, "c": 9.943}, "sites": [["B", "3a", 0.4661, 0, "1/3"], ["P", "3b", 0.4654, 0, "5/6"], ["O", "6c", 0.1232, 0.7183, 0.7764], ["O", "6c", 0.1358, 0.7293, 0.2812]], "relaxed_in": "r²SCAN", "starting_structure": "a measured one from the Crystallography Open Database"}, "values": {"lines_allowed_by_symmetry": 25, "strongest_line_cm-1": 563, "strongest_line_percent_of_area": 25, "strongest_line_efficiency_1e-9_per_cm_per_sr": 29, "total_efficiency_1e-9_per_cm_per_sr": 120, "lines": [{"frequency_cm-1": 161, "symmetry": "E", "area_percent_of_strongest": 30, "kinetic_energy_and_motion": "O 97%"}, {"frequency_cm-1": 187, "symmetry": "E", "area_percent_of_strongest": "<1", "kinetic_energy_and_motion": "O 78%, P 18%"}, {"frequency_cm-1": 239, "symmetry": "E", "area_percent_of_strongest": "<1", "kinetic_energy_and_motion": "O 72%, P 21%"}, {"frequency_cm-1": 247, "symmetry": "A1", "area_percent_of_strongest": 1, "kinetic_energy_and_motion": "O 79%, P 15%"}, {"frequency_cm-1": 287, "symmetry": "A1", "area_percent_of_strongest": 83, "kinetic_energy_and_motion": "O 88%"}, {"frequency_cm-1": 328, "symmetry": "E", "area_percent_of_strongest": "<1", "kinetic_energy_and_motion": "O 81%, P 15%"}, {"frequency_cm-1": 338, "symmetry": "E", "area_percent_of_strongest": 5, "kinetic_energy_and_motion": "O 93%"}, {"frequency_cm-1": 440, "symmetry": "A1", "area_percent_of_strongest": 25, "kinetic_energy_and_motion": "O 61%, P 29%"}, {"frequency_cm-1": 476, "symmetry": "E", "area_percent_of_strongest": 5, "kinetic_energy_and_motion": "O 76%, P 23%"}, {"frequency_cm-1": 505, "symmetry": "A1", "area_percent_of_strongest": 15, "kinetic_energy_and_motion": "O 96%"}, {"frequency_cm-1": 512, "symmetry": "E", "area_percent_of_strongest": 4, "kinetic_energy_and_motion": "O 95%"}, {"frequency_cm-1": 555, "symmetry": "E", "area_percent_of_strongest": 1, "kinetic_energy_and_motion": "O 68%, P 21%"}, {"frequency_cm-1": 563, "symmetry": "A1", "area_percent_of_strongest": 100, "kinetic_energy_and_motion": "O 80%"}, {"frequency_cm-1": 569, "symmetry": "E", "area_percent_of_strongest": 15, "kinetic_energy_and_motion": "O 69%, P 17%"}, {"frequency_cm-1": 683, "symmetry": "E", "area_percent_of_strongest": 4, "kinetic_energy_and_motion": "O 64%, P 33%"}, {"frequency_cm-1": 875, "symmetry": "E", "area_percent_of_strongest": 5, "kinetic_energy_and_motion": "B 57%, O 36%"}, {"frequency_cm-1": 906, "symmetry": "E", "area_percent_of_strongest": "<1", "kinetic_energy_and_motion": "B 77%, O 16%; stretches B–O"}, {"frequency_cm-1": 913, "symmetry": "A1", "area_percent_of_strongest": "<1", "kinetic_energy_and_motion": "B 67%, O 22%; stretches B–O"}, {"frequency_cm-1": 931, "symmetry": "E", "area_percent_of_strongest": 1, "kinetic_energy_and_motion": "B 69%, O 20%; stretches B–O"}, {"frequency_cm-1": 1067, "symmetry": "E", "area_percent_of_strongest": "<1", "kinetic_energy_and_motion": "O 66%, P 34%; stretches P–O"}, {"frequency_cm-1": 1090, "symmetry": "E", "area_percent_of_strongest": 17, "kinetic_energy_and_motion": "O 70%, P 30%; stretches P–O"}, {"frequency_cm-1": 1092, "symmetry": "A1", "area_percent_of_strongest": 4, "kinetic_energy_and_motion": "O 75%, P 24%; stretches P–O"}, {"frequency_cm-1": 1169, "symmetry": "A1", "area_percent_of_strongest": 76, "kinetic_energy_and_motion": "O 100%; stretches P–O"}, {"frequency_cm-1": 1205, "symmetry": "E", "area_percent_of_strongest": 4, "kinetic_energy_and_motion": "O 73%, B 26%; stretches B–O"}, {"frequency_cm-1": 1291, "symmetry": "E", "area_percent_of_strongest": 6, "kinetic_energy_and_motion": "O 66%, P 27%; stretches P–O"}], "optical_modes_by_where_symmetry_allows_them": {"Raman": "8A1", "infrared": "9A2", "Raman and infrared": "17E"}, "mean_electronic_permittivity": 2.69}, "measured": ["Measured on BPO4 (tetragonal I-4): electronic permittivity 2.7 (single crystal, in the basal plane, 300 K, FTIR reflectivity)."], "ground_state": {"method": "r²SCAN", "program": "dft", "energy_above_hull_meV_per_atom": 27, "magnetic_order": "none"}, "notes_on_the_results": {"notes": ["The line at 287 cm⁻¹ is 83% as strong as the strongest, so a small error could make them change places.", "In the vibration at 563 cm⁻¹, with the largest move of an atom taken as 0.1 Å, the first-order changes of length include +0.02 to +0.04 Å for B–O (1.46 Å long) and +0.01 to +0.04 Å for P–O (1.53 Å long).", "For the three strongest lines, the sites with at least 15% of the kinetic energy are: O1 (54%) and O2 (27%) in the A1 line at 563 cm⁻¹; O1 (44%) and O2 (44%) in the A1 line at 287 cm⁻¹; O1 (58%) and O2 (42%) in the A1 line at 1169 cm⁻¹. An element's sites are numbered in the structure's order.", "Polar modes are given at their transverse frequencies, with only the Raman area that is scattered within about 15 cm⁻¹ of those. Their longitudinal and oblique waves scatter at other frequencies, up to 1305 cm⁻¹, and are left out of the lines, the total and the shares.", "The remaining notes are on the crystal's structure and ground state.", "The crystal lies 27 meV per atom above another structure of this formula, a measured one (COD 1010299) in space group I-4."]}, "run_times": {"this_property": ["r²SCAN DFPT Γ-point phonons, permittivity and Born charges with their ground state (18 atoms, 75 k-points, further k-points of its own for the field's response): 26 s on 16 vCPUs (AMD EPYC).", "r²SCAN DFPT Raman tensors and χ⁽²⁾ with their ground state (18 atoms, 32 k-points, further k-points of its own for the field's response): 22 s on 16 vCPUs (AMD EPYC).", "Together these used 13 vCPU-minutes."]}}